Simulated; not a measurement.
{"fragment": "CH2OH", "formula": "CH3O", "covered_by": "(EtCp)*, 4 in the cell, or 2.3 a nm²", "abbreviations": {"EtCp": "ethylcyclopentadienyl, C7H9"}, "face": "Mo(110)", "about": "Part of a network of reactions for the thermal atomic layer deposition of Mo on itself. The slab was cut from the crystal at rev-vdW-DF2's lattice (a = 3.149 Å), and is 6.7 Å thick, with its lowest 50% of atoms held. In rev-vdW-DF2's tests of this slab with Cl, CO and an adatom, a finer k-mesh than the energies' moved an energy of adsorption by up to 0.03 eV (1.5%), a wider cell (where the site was the same) by 0.02 eV (0.8%), and more held layers by 0.02 eV (0.9%), where the percentages are of those energies' mean size. ", "method": "Plane-wave PAW DFT in our DFT code. rev-vdW-DF2 made the structures and vibrations, from starts that learned potentials proposed, and r²SCAN+rVV10, optB88-vdW and RPBE are single points on those structures. optB88-vdW is close kin to rev-vdW-DF2, so their agreement shows little. RPBE has no dispersion, so it binds large fragments too weakly, to the slab and to each other. A star marks what is adsorbed. Energies are electronic, with no zero-point energy unless they say so. PET-MAD ran with D3 dispersion. The slab is Mo100, with its lowest 50 atoms held, in a cell of 1.75 nm² by 25 Å, with a dipole correction. Its k-mesh is 2×2 shifted for structures and 3×3 for energies, which are extrapolated from a Gaussian smearing of 0.2 eV. Each energy had a search for lower electronic states. rev-vdW-DF2's also tested for a magnet, and the other methods have spin only where it found one. In a bond or a structure the slab's atoms are marked (s) and the layer's (l), and z is from the slab's highest atom under the layer alone. Atoms count as bonded within 1.22 times the sum of their covalent radii plus 0.1 Å, and hollows of different stacking aren't told apart. Wavenumbers are with the slab held still, so by the reduced mass the stretch of a bond to one of its atoms is too low, by up to about half where that atom is much the lighter. The layer is held still too, so the stretch of a heavy atom's bond to one of its light atoms can be several times too low. The layer's copies are spectators, and whatever the equation names is added to them. Every structure has that same count, which stay whole on the slab but are arranged anew, and its energy is taken against the layer alone, as its own search arranged it, which needn't be the lowest way. What is added can squeeze the spectators into the rest of a small cell, which can cost more than on a wide face at this coverage. Only a metal atom that is added, bare or in a complex, may bond to spectators, and not if one of its ligands is their like. Any other bond to one counts as another species, and so as another step. Whether such a layer would form, or last at a process's temperature, isn't tested here.", "the_layer_alone_in_rev-vdW-DF2": {"copies_by_their_bonds": {"C to 1 Mo; C to 2 Mo (×4)": 3, "C to 1 Mo (×2); C to 2 Mo; C to 3 Mo (×2)": 1}}, "known_errors": ["Against 9 binding energies of H, O and small molecules on Ru, Rh and Ir, derived from measurements, the mean absolute error was 0.33 eV (29% of the mean size) in rev-vdW-DF2, 0.49 (43%) in r²SCAN+rVV10, 0.33 (29%) in optB88-vdW and 0.29 (25%) in RPBE. In rev-vdW-DF2, all of them were too strong. RPBE's error is mostly that of NH₃ and two alkanes, which it binds too weakly or not at all. In rev-vdW-DF2, 7 differences between them of over 0.2 eV (0.61 on average) were 25% off, and 100% had the right sign. So rev-vdW-DF2 missed our pass mark (0.2 eV and 25%, with differences under 50% off and 85% right in sign). Trends between faces are barely tested. No measured case had a halogen, a precursor or a large ligand, or was on Mo or a compound.", "That check is of clean faces. Among spectators only two values were checked, water's binding among O on Ru and CO's barrier to burning among O on Rh (with 0.44 of a layer, against the measured 0.5), and the mean absolute error was 0.18 eV (20% of the mean size) in rev-vdW-DF2, 0.33 (37%) in r²SCAN+rVV10, 0.18 (21%) in optB88-vdW and 0.27 (30%) in RPBE. These are too few for a pass.", "A lower arrangement may exist. A fragment that is no step's reactant has seldom had such a start.", "Of 161 random states and tops on covered faces, a search twice as long from another seed found one lower by over 0.1 eV for 29 (18%), by 1.12 eV at most, and only a higher one for 25. It found one for 1 of the 2 that had none.", "In 14 random cases with no spin in the narrower cells, VASP's r²SCAN+rVV10 gave the saddles' heights over their two ends within 0.008 eV of this program's on average (1.0% of their mean size), and 0.04 eV at worst."], "search": "The learned potential PET-MAD relaxed 73 starts, and then 32 changes to the lowest. Some were set aside, as a spectator broke up (13 starts); it bonded to a spectator (2 starts). Another learned potential relaxed the lowest again. DFT relaxed 4 of the proposed structures.", "reaction": "CH4(g) + H2O(g) → CH2OH* + 1.5 H2(g)", "its_energy_eV": {"covered": {"rev-vdW-DF2": 0.81, "r²SCAN+rVV10": 0.76, "optB88-vdW": 0.8, "RPBE": 2.08, "range": "1.32 eV, 119% of their mean size (0.05 eV without RPBE)", "signs": "agree"}, "clean": {"rev-vdW-DF2": 0.48, "r²SCAN+rVV10": 0.46, "optB88-vdW": 0.48, "RPBE": 1.33}}, "rise_from_the_clean_face_eV": {"rev-vdW-DF2": 0.33, "r²SCAN+rVV10": 0.29, "optB88-vdW": 0.32, "RPBE": 0.75, "range": "0.46 eV, 109% of their mean size (0.04 eV without RPBE)", "signs": "agree"}, "in_rev-vdW-DF2": {"bonded": "C to 2 Mo; H to 1 Mo; O to 1 Mo", "bonded_on_the_clean_face": "C to 2 Mo; O to 1 Mo", "bonds_to_the_slab_Å": {"C1–Mo(s)": [2.24, 2.45], "H3–Mo(s)": [2.16], "O4–Mo(s)": [2.29]}, "own_bonds_Å": {"C1–H2": 1.11, "C1–H3": 1.13, "C1–O4": 1.5, "O4–H5": 0.98}, "bader_charge_e": -0.56, "bader_charges_e": {"C1": -0.04, "H2": 0.03, "H3": -0.03, "O4": -1.05, "H5": 0.54}, "work_function_eV": {"the_layer_alone": 3.34, "with_it": 3.33}, "wavenumbers_cm-1": "161 182 277 304 364 402 445 742 1059 1147 1204 1331 2635 2881 3546", "to_the_nearest_spectators_Å": ["H3–H(l) 2.22", "H5–H(l) 2.31", "O4–H(l) 2.36"], "structure_Å": "C1 0.00 0.00 1.73; H2 -0.72 0.38 2.48; H3 0.06 -1.11 1.97; O4 1.34 0.57 2.10; H5 1.91 -0.15 2.44; Mo(s) 0.03 -1.58 -0.14; Mo(s) -0.89 0.94 -0.10; Mo(s) 1.87 0.93 -0.10; H(l) -1.52 -2.24 3.03; H(l) 2.22 -2.43 2.43; H(l) 0.41 2.29 3.42"}, "notes": ["Some of the clean face's values are from a cell of another width."], "run_times": ["a search for a fragment's layers with the learned potential PET-MAD (244 atoms): 8,285 s on 16 vCPUs (AMD EPYC).", "anneals by molecular dynamics, and relaxations with a learned potential, and not DFT (164 atoms): 132 s on one shared H100.", "relaxations with a learned potential, and not DFT, 2 runs (164 to 169 atoms): 2 s each on one shared H100.", "rev-vdW-DF2 relaxation of a slab in our DFT code, 8 runs (164 to 169 atoms): 325 to 925 s each on 16 vCPUs (AMD EPYC).", "a run of our DFT code that needed more memory, 2 runs (164 to 169 atoms): 347 to 698 s each on 16 vCPUs (AMD EPYC).", "rev-vdW-DF2 single point on a slab in our DFT code, with a search for lower electronic states, 2 runs (164 to 169 atoms): 299 to 312 s each on 32 vCPUs (AMD EPYC).", "a search for a fragment's poses with the learned potential PET-MAD (105 atoms): 351 s on 16 vCPUs (AMD EPYC).", "a search for a fragment's poses among spectators with the learned potential PET-MAD (169 atoms): 808 s on 16 vCPUs (AMD EPYC).", "rev-vdW-DF2 single point on a slab in our DFT code, with a search for lower electronic states, 2 runs (164 atoms): 218 to 1,869 s each on 16 vCPUs (Intel Xeon).", "r²SCAN+rVV10 single point on a slab in our DFT code, with a search for lower electronic states, 2 runs (164 to 169 atoms): 428 to 633 s each on 16 vCPUs (Intel Xeon).", "optB88-vdW single point on a slab in our DFT code, with a search for lower electronic states, 2 runs (164 to 169 atoms): 138 to 165 s each on 16 vCPUs (AMD EPYC, Intel Xeon).", "RPBE single point on a slab in our DFT code, with a search for lower electronic states, 2 runs (164 to 169 atoms): 98 to 348 s each on 16 vCPUs (AMD EPYC, Intel Xeon).", "rev-vdW-DF2 force constants of an adsorbate by finite differences in our DFT code (169 atoms): 1,124 s on 16 vCPUs (AMD EPYC)."]}